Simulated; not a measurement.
{"material": "amorphous SiO₂/largely crystalline HfO₂ with an oxide layer of 75% Sn and 25% Al", "family": "dipole layers between amorphous silica and largely crystalline hafnia", "design": {"dopant": "Sn", "codopant": "Al", "share": 25}, "added_cations_1e14_per_cm2": {"Al": 1.81, "Sn": 5.44}, "method": "Learned potentials made this structure. NEP89 quenched the two films, and PET-MAD relaxed them, and then, with every mass set to 25 u, melted the middle of the stack at 5000 K, held it at 3200 K for 4.5 ps, cooled it to 1400 K in 9 ps and then to 100 K, and relaxed it. r²SCAN at 500 eV (PAW, Γ point, dipole correction) then relaxed it for up to 12 steps, towards 0.12 eV/Å. Atoms tagged 0 stayed where the potentials put them, and those tagged 2 moved as one body. The undoped stacks' and crystalline oxides' values were calculated beforehand in the DFT code, with the same PAW files. A threshold shift is the vacuum step of a blank, which is the same stack with a layer of HfO₂, less this stack's.", "check_against_measurements": "This method missed its check: for six elements, differences between mean shifts were 0.32 V off, where 0.25 was allowed and predicting no change gives 0.44. That supports a large change's direction, and not its size. The other quantities are unchecked. Measured with Al alone, in other stacks: +40 mV for each 10¹⁴/cm² (Suarez-Segovia et al., IEEE Electron Device Letters), and +0.12 V for 0.56 nm of its oxide (Zheng et al., IEEE Transactions on Electron Devices, 2022). No measured shift was compared for Sn.", "limits": "There is no silicon channel, gate metal or fixed charge, and the layer was put at the interface by hand. The potentials have no explicit long-range electrostatics. PET-MAD's energies favour large dipoles more than r²SCAN's do, so it probably exaggerates differences between layers. The slab's free faces can set its gap. The melt's height is fixed by an assumed volume for each oxide, which the added thickness mostly repeats.", "note": "This is one small glass. Its step scatters from glass to glass by 0.6 to 1.2 V, depending on the layer, so only the mean of many is a prediction. A state's shares are as the DFT code divides it among the atoms, and another division would give other shares.", "zero_of_the_shifts": "The blank only adds HfO₂ to HfO₂, which should shift nothing, yet its vacuum step lies 0.26 ± 0.05 V from that of the stack with no layer, for an unknown cause. So the zero of these shifts is unsure by about that much, and those from the blank were mostly more negative than the measured ones.", "threshold_shift_of_all_cells_V": {"mean": 0.015, "standard_error": 0.067, "cells": 117, "mean_from_the_stack_with_no_layer": 0.282}, "r2SCAN": {"vacuum_step_hafnia_less_silica_eV": -1.498, "slab_gap_eV": 2.998, "highest_filled_state_shares": {"O": 0.95, "Si": 0.03, "Hf": 0.0, "Sn": 0.0, "Al": 0.01}, "lowest_empty_state_shares": {"O": 0.58, "Si": 0.02, "Hf": 0.09, "Sn": 0.31, "Al": 0.0}, "threshold_shift_V": 1.044, "largest_force_left_eV_per_angstrom": 0.088, "dopants": {"Al": {"effective_coordination_number": 4.16, "oxygen_bond_angstrom": 1.787, "share_of_its_oxygens_on_Si": 0.71, "share_of_its_oxygens_on_Hf": 0.29}, "Sn": {"effective_coordination_number": 4.65, "oxygen_bond_angstrom": 2.002, "share_of_its_oxygens_on_Si": 0.42, "share_of_its_oxygens_on_Hf": 0.58}}, "Si_O_Si_bridges": 40, "oxygens_on_one_Si": 16, "O_O_bonds": 0}, "structure_from_the_learned_potentials": {"cell_angstrom": [10.5, 10.5, 29.0], "elements": "O O Si Si Si O O O Si O O Si O O Si O Si O Si Si O O O O O Si O Si O O O O Si O Si Si O O Si O O O O Si O O O O O O Si O O Si O O O O O O Si O Si O Si Si O O O Si Si O O O O O O O Hf O O Hf O Hf O Hf Hf O Hf O Hf Hf O O Hf O O O Hf O O O O O O Hf O O Hf O O Hf O O Hf O Hf O Hf O Hf Hf Hf O Hf O Hf O O O Hf O O O O O O O O O Hf O O Hf O Sn Sn O Sn O O O Sn O O O O O O Al O O Al O Sn O Sn", "tags": "11100011100110011011101000011110000000100010011110101111001111101011100022111121112122111221121122212221122111211111211112212211121212112211111211111111111111111111111", "positions_angstrom": [[6.619, 7.815, 11.322], [9.701, 0.913, 10.39], [1.54, 6.266, 11.382], [5.177, 0.056, 6.869], [10.236, 8.836, 7.255], [8.065, 0.122, 8.568], [2.017, 10.252, 15.52], [1.996, 10.093, 10.234], [6.114, 3.878, 9.41], [1.141, 4.42, 7.648], [4.697, 5.555, 5.688], [4.648, 2.2, 15.893], [7.41, 4.503, 10.06], [2.021, 5.082, 5.284], [1.091, 3.98, 6.082], [4.627, 6.477, 10.404], [5.042, 7.686, 11.402], [6.965, 6.523, 6.832], [9.155, 10.107, 9.663], [3.939, 5.022, 10.566], [1.277, 6.149, 9.745], [5.476, 10.496, 8.432], [7.993, 7.068, 9.113], [4.266, 1.364, 6.47], [8.49, 2.088, 6.839], [3.159, 6.142, 5.814], [2.283, 10.496, 5.498], [5.527, 0.992, 9.709], [5.41, 4.651, 13.344], [1.516, 2.14, 10.397], [4.62, 7.511, 12.972], [9.384, 10.019, 6.459], [2.674, 8.983, 6.012], [4.204, 9.258, 6.589], [2.622, 1.268, 6.482], [8.585, 3.684, 6.495], [8.774, 4.814, 7.676], [2.877, 6.382, 7.401], [2.434, 1.041, 9.651], [6.706, 0.15, 6.263], [2.934, 7.616, 5.13], [1.292, 8.655, 6.844], [2.591, 10.002, 12.805], [8.154, 0.487, 6.99], [1.854, 2.555, 5.904], [8.678, 9.044, 10.774], [3.132, 4.559, 9.259], [6.791, 2.019, 13.21], [5.05, 3.896, 10.669], [9.471, 7.399, 7.062], [6.556, 0.494, 12.706], [7.084, 4.106, 5.905], [0.518, 5.788, 12.476], [0.025, 2.139, 11.044], [6.265, 2.304, 9.09], [8.023, 10.241, 13.187], [10.009, 3.853, 5.649], [5.543, 4.683, 8.052], [6.3, 0.51, 11.083], [2.891, 5.303, 11.812], [8.06, 7.554, 10.645], [8.484, 4.543, 13.067], [2.678, 9.225, 11.402], [2.164, 1.002, 8.042], [8.484, 8.99, 14.279], [2.068, 5.464, 8.465], [4.002, 1.671, 14.558], [3.973, 1.334, 10.044], [9.788, 9.778, 14.886], [8.352, 6.4, 7.694], [6.032, 5.204, 6.578], [10.206, 9.215, 8.835], [9.276, 3.423, 22.225], [1.77, 10.284, 21.606], [9.839, 1.886, 20.353], [4.573, 1.64, 20.415], [9.385, 6.927, 18.614], [0.158, 4.595, 17.705], [3.212, 8.684, 22.055], [2.546, 0.057, 18.308], [1.603, 7.314, 17.801], [5.899, 7.503, 19.756], [9.854, 8.768, 23.87], [5.705, 3.711, 20.818], [1.8, 1.689, 23.531], [2.981, 1.648, 21.868], [8.715, 8.838, 18.699], [4.914, 5.808, 20.882], [6.954, 3.767, 14.173], [4.03, 3.466, 22.021], [8.587, 1.505, 22.021], [0.617, 0.42, 19.905], [8.984, 0.03, 17.727], [6.711, 4.84, 22.766], [5.888, 0.096, 21.005], [0.569, 1.883, 18.206], [9.667, 7.118, 21.984], [7.113, 7.831, 23.796], [5.838, 6.704, 22.845], [4.817, 9.605, 19.233], [9.781, 10.259, 21.73], [1.405, 3.64, 21.732], [1.881, 8.736, 23.685], [6.727, 2.097, 21.521], [5.434, 3.604, 15.873], [0.527, 7.01, 23.445], [1.624, 6.9, 21.746], [2.06, 1.912, 20.116], [8.484, 5.048, 18.729], [2.073, 5.197, 19.855], [1.793, 5.115, 23.754], [4.543, 1.138, 18.539], [7.603, 4.388, 20.353], [5.46, 10.126, 13.501], [1.538, 5.85, 16.395], [2.713, 8.176, 20.078], [8.62, 5.328, 21.986], [5.343, 6.227, 15.718], [0.835, 3.547, 19.666], [4.545, 7.093, 18.164], [3.173, 8.619, 18.183], [2.924, 5.26, 22.046], [0.412, 3.472, 23.426], [8.452, 3.188, 17.866], [8.283, 8.627, 22.391], [9.796, 1.507, 23.713], [7.656, 1.418, 17.429], [0.13, 8.974, 19.507], [7.543, 9.12, 20.275], [7.28, 10.421, 22.389], [0.821, 6.886, 19.758], [9.817, 5.298, 23.766], [3.442, 2.16, 17.034], [5.297, 8.476, 21.608], [7.304, 6.921, 21.291], [2.519, 6.522, 14.83], [3.842, 6.851, 23.106], [4.208, 0.108, 22.293], [7.939, 4.688, 15.703], [6.652, 5.799, 18.396], [9.605, 3.75, 16.105], [5.125, 3.492, 18.802], [10.011, 5.121, 20.246], [0.588, 10.357, 23.319], [8.359, 2.077, 15.397], [4.134, 5.927, 13.974], [3.683, 10.18, 14.392], [7.326, 8.986, 15.407], [9.714, 1.088, 14.182], [0.074, 1.841, 12.654], [8.856, 6.402, 11.42], [4.255, 9.082, 16.173], [4.972, 5.024, 17.463], [10.467, 5.321, 15.107], [4.219, 8.985, 10.916], [1.924, 7.813, 11.586], [6.594, 0.965, 19.048], [6.892, 8.288, 17.998], [9.885, 3.557, 10.779], [9.619, 5.97, 13.48], [5.696, 1.175, 16.674], [3.058, 4.813, 16.95], [8.654, 4.656, 11.221], [8.879, 7.515, 13.866], [5.919, 8.016, 16.315], [0.434, 2.229, 15.432], [1.647, 1.214, 16.716]]}, "structure_after_r2SCAN": {"cell_angstrom": [10.5, 10.5, 29.0], "elements": "O O Si Si Si O O O Si O O Si O O Si O Si O Si Si O O O O O Si O Si O O O O Si O Si Si O O Si O O O O Si O O O O O O Si O O Si O O O O O O Si O Si O Si Si O O O Si Si O O O O O O O Hf O O Hf O Hf O Hf Hf O Hf O Hf Hf O O Hf O O O Hf O O O O O O Hf O O Hf O O Hf O O Hf O Hf O Hf O Hf Hf Hf O Hf O Hf O O O Hf O O O O O O O O O Hf O O Hf O Sn Sn O Sn O O O Sn O O O O O O Al O O Al O Sn O Sn", "tags": "11100011100110011011101000011110000000100010011110101111001111101011100022111121112122111221121122212221122111211111211112212211121212112211111211111111111111111111111", "positions_angstrom": [[6.579, 7.951, 11.233], [9.721, 0.973, 10.297], [1.493, 6.313, 11.318], [5.177, 0.056, 6.869], [10.236, 8.836, 7.255], [8.065, 0.122, 8.568], [1.855, 10.457, 15.421], [1.918, 10.141, 10.17], [6.091, 3.888, 9.398], [1.141, 4.42, 7.648], [4.697, 5.555, 5.688], [4.388, 2.475, 15.658], [7.38, 4.535, 10.029], [2.021, 5.082, 5.284], [1.091, 3.98, 6.082], [4.617, 6.519, 10.4], [5.007, 7.791, 11.328], [6.965, 6.523, 6.832], [9.173, 10.135, 9.644], [3.946, 5.062, 10.575], [1.245, 6.176, 9.697], [5.476, 10.496, 8.432], [8.003, 7.092, 9.109], [4.266, 1.364, 6.47], [8.49, 2.088, 6.839], [3.159, 6.142, 5.814], [2.283, 10.496, 5.498], [5.486, 1.022, 9.675], [5.328, 4.918, 13.154], [1.518, 2.211, 10.382], [4.589, 7.693, 12.898], [9.384, 10.019, 6.459], [2.674, 8.983, 6.012], [4.204, 9.258, 6.589], [2.622, 1.268, 6.482], [8.585, 3.684, 6.495], [8.774, 4.814, 7.676], [2.877, 6.382, 7.401], [2.405, 1.088, 9.637], [6.706, 0.15, 6.263], [2.934, 7.616, 5.13], [1.292, 8.655, 6.844], [2.484, 10.077, 12.689], [8.154, 0.487, 6.99], [1.854, 2.555, 5.904], [8.7, 9.098, 10.786], [3.118, 4.581, 9.29], [6.633, 2.2, 13.102], [5.036, 3.917, 10.663], [9.471, 7.399, 7.062], [6.425, 0.656, 12.658], [7.084, 4.106, 5.905], [0.448, 5.829, 12.375], [0.005, 2.213, 10.964], [6.242, 2.322, 9.064], [7.906, 10.434, 13.134], [10.009, 3.853, 5.649], [5.543, 4.683, 8.052], [6.25, 0.554, 11.046], [2.863, 5.379, 11.803], [8.03, 7.634, 10.618], [8.419, 4.601, 12.992], [2.616, 9.269, 11.314], [2.164, 1.002, 8.042], [8.404, 9.154, 14.194], [2.068, 5.464, 8.465], [3.766, 1.91, 14.322], [3.942, 1.369, 10.029], [9.647, 10.01, 14.834], [8.352, 6.4, 7.694], [6.032, 5.204, 6.578], [10.206, 9.215, 8.835], [8.938, 3.773, 21.974], [1.432, 10.634, 21.355], [9.54, 2.241, 20.114], [4.24, 1.982, 20.179], [9.07, 7.245, 18.336], [-0.09, 4.934, 17.506], [2.874, 9.034, 21.803], [2.198, 0.375, 18.135], [1.306, 7.638, 17.548], [5.534, 7.843, 19.538], [9.516, 9.118, 23.618], [5.387, 4.052, 20.601], [1.463, 2.039, 23.28], [2.644, 1.998, 21.617], [8.41, 9.141, 18.487], [4.586, 6.16, 20.638], [6.788, 3.978, 14.045], [3.692, 3.816, 21.77], [8.249, 1.855, 21.769], [0.286, 0.752, 19.635], [8.743, 0.386, 17.626], [6.373, 5.19, 22.514], [5.552, 0.434, 20.776], [0.266, 2.243, 17.923], [9.329, 7.468, 21.732], [6.775, 8.181, 23.545], [5.5, 7.054, 22.593], [4.504, 9.948, 18.991], [9.443, 10.609, 21.478], [1.067, 3.99, 21.48], [1.544, 9.086, 23.434], [6.388, 2.453, 21.305], [5.145, 3.891, 15.636], [0.189, 7.36, 23.193], [1.286, 7.25, 21.495], [1.724, 2.255, 19.867], [8.144, 5.382, 18.448], [1.757, 5.535, 19.624], [1.455, 5.465, 23.503], [4.253, 1.456, 18.319], [7.254, 4.764, 20.086], [5.343, 10.322, 13.495], [1.29, 6.155, 16.162], [2.442, 8.505, 19.83], [8.282, 5.678, 21.734], [5.092, 6.464, 15.526], [0.495, 3.876, 19.419], [4.213, 7.392, 17.935], [2.855, 8.94, 17.923], [2.586, 5.61, 21.794], [0.074, 3.822, 23.174], [8.226, 3.472, 17.727], [7.945, 8.977, 22.14], [9.458, 1.857, 23.462], [7.394, 1.743, 17.279], [-0.178, 9.27, 19.31], [7.247, 9.462, 20.053], [6.942, 10.771, 22.138], [0.495, 7.194, 19.502], [9.479, 5.648, 23.515], [3.17, 2.433, 16.784], [4.959, 8.826, 21.356], [6.962, 7.275, 21.049], [2.337, 6.757, 14.61], [3.504, 7.201, 22.855], [3.87, 0.458, 22.041], [7.733, 4.906, 15.602], [6.338, 6.146, 18.091], [9.434, 3.983, 15.957], [4.834, 3.81, 18.578], [9.672, 5.466, 19.995], [0.25, 10.707, 23.068], [8.14, 2.304, 15.277], [3.944, 6.096, 13.779], [3.511, 10.403, 14.271], [7.234, 9.053, 15.3], [9.454, 1.293, 14.049], [-0.022, 1.905, 12.565], [8.762, 6.457, 11.439], [4.071, 9.345, 16.001], [4.649, 5.322, 17.253], [10.268, 5.522, 14.921], [4.15, 9.048, 10.8], [1.892, 7.851, 11.526], [6.286, 1.301, 18.862], [6.553, 8.651, 17.826], [9.87, 3.63, 10.677], [9.494, 6.14, 13.277], [5.445, 1.483, 16.464], [2.748, 5.061, 16.758], [8.631, 4.691, 11.158], [8.855, 7.72, 13.718], [5.692, 8.229, 16.126], [0.215, 2.474, 15.203], [1.387, 1.478, 16.506]]}, "run_times": ["melt and quench of 2 cells with the learned potential PET-MAD, 64 runs (167 atoms): 3,048 to 6,376 s each on 4 vCPUs (AMD EPYC, Intel Xeon).", "r²SCAN relaxation, 128 runs (167 atoms): 121 to 1,069 s each on 16 vCPUs (AMD EPYC, Intel Xeon).", "HSE06 single point, 2 runs (167 atoms): 649 to 962 s each on 16 vCPUs (Intel Xeon)."]}